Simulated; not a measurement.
{"formula": "TiPd5Al4", "space_group": "P4/mmm", "property": "magnetocrystalline anisotropy and orbital moments", "method": {"name": "r²SCAN with spin–orbit coupling, in the projected form, by second variation, summed by tetrahedra", "program": "dft", "known_error": "On 20 ferromagnetic metals in our tests, given their measured structures and orders, it had the measured easy direction for 16 and the anisotropy constant within a factor of two for 10, but another order can reverse its sign. r²SCAN has no unique form for spins that can tilt. On 60 random magnets with small cells, in the DFT code but with smearing, older PAW data and coarser k-meshes, the spin–orbit part in its multicollinear form, which we trust less, differed from the projected form's by a median of 21%, and had the other sign for 6. In the projected form, second variation came within 10% of self-consistent runs for 56 of the 58 of those that had both."}, "notes": ["The anisotropy is for 0 K, and includes the dipolar energy. We haven't tested the orbital moments against measurements.", "An element's sites are numbered as they come in the structure.", "The remaining notes are on the crystal's structure and ground state.", "r²SCAN can give a metal moments that are too large, or that the real one lacks, and can choose the wrong order."], "caution": "The crystal's structure or ground state is in some doubt; see the notes after the results.", "values": {"anisotropy_constant_MJ_per_m3": -0.047, "anisotropy_energy_meV_per_magnetic_atom": -0.043, "easy_plane_at_right_angles_to": "c", "direction_is_clear_of_the_k_point_error": true, "orbital_moments_μB": {"spins along c": {"Ti": -0.012, "Pd2": 0.003}, "spins along a": {"Ti": -0.003, "Pd2": 0.0}}}, "structure": {"cell": {"a": 2.992, "c": 16.195}, "sites": [["Ti", "1a", 0, 0, 0], ["Pd", "1d", 0.5, 0.5, 0.5], ["Pd", "2h", 0.5, 0.5, 0.1148], ["Pd", "2h", 0.5, 0.5, 0.3054], ["Al", "2g", 0, 0, 0.2073], ["Al", "2g", 0, 0, 0.4027]], "relaxed_in": "r²SCAN", "starting_structure": "a calculated one from the Alexandria database"}, "ground_state": {"method": "r²SCAN", "program": "dft", "energy_above_hull_meV_per_atom": 36, "magnetic_order": "antiferromagnetic", "kind_of_order_is_decided_in_this_method": false}, "notes_on_the_results": {"notes": ["In the calculated order, spins are parallel out to 16.11 Å, and opposed in all of the Ti–Ti pairs at 16.20 Å and in all at 16.47 Å. The real crystal's pattern can be another.", "Spin–orbit coupling is added to the collinear state by second variation. In r²SCAN the spin moments within atomic spheres are Ti ±0.76, Pd2 ±0.05 μB.", "The spins lie in the plane at right angles to c. Along c they cost 0.043 meV per magnetic atom more, so K = −0.047 MJ/m³, to within about 0.018 from the k-points and how they are summed.", "In meV per magnetic atom, the energy along a less that along c is made of −0.0026 from spin–orbit coupling in second variation with smearing, −0.0264 from removing the smearing and −0.0138 from the dipolar fields between the atoms (without a sample's shape). Half the change in each element's spin–orbit energy is Ti −0.0043, Pd +0.0020, Al +0.0001. That splits what two elements cause together equally between them, and would add up to the first part if second order were exact. The shares leave out what removing the smearing adds, so they are at best a rough guide to which element causes the anisotropy.", "Orbital moments are means over a site's atoms, projected on orthogonalised (Löwdin) atomic orbitals, in second variation, and positive where parallel to the atom's spin.", "The dipolar part is summed over the spin density of the run without spin–orbit coupling. It leaves out each atom's field on itself, taking an atom to be all the points that lie nearest to it. With touching spheres as the atoms, it would be −0.0146 meV per magnetic atom, in place of −0.0138.", "In its projected form, r²SCAN sees the spin density only along the direction that is being tested, so a tilt of the spins away from that direction has no exchange field.", "The finest k-mesh has 1,296 points. The directions' energies are summed on it by tetrahedra, which have no smearing but converge more slowly with the k-mesh. The density, the spin and orbital moments and the elements' shares have a Gaussian smearing of 0.1 eV. The PAW data and the cutoff, of 429 eV, are the defaults of the DFT code.", "The remaining notes are on the crystal's structure and ground state.", "The magnetic order is undecided, since the lowest states are too close to rank with confidence."]}, "run_times": {"this_property": ["r²SCAN single point (20 atoms, 162 k-points, spin-polarised): 24 s on 8 vCPUs (Intel Xeon).", "NumPy and SciPy, dipolar sum over the spin density: 10 s on 8 vCPUs (Intel Xeon).", "r²SCAN single point with force-theorem magnetic anisotropy, continued from the converged state, 2 runs (20 atoms, 162 k-points, spin-polarised): 84 s and 4.6 min (1,296-point k-mesh for the non-self-consistent bands) on 8 vCPUs (Intel Xeon).", "Together these used 52 vCPU-minutes."]}}